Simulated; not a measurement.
{"material": "monolayer WSi₂N₄ on NiSi₂(111)", "family": "contacts to monolayer semiconductors", "design": {"channel": "WSi2N4", "contact": "NiSi2", "face": null}, "system": "monolayer WSi₂N₄ on NiSi₂(111)", "channel": "WSi₂N₄", "contact": "NiSi₂", "contact_structure": "fluorite", "contact_face": "(111)", "method": "One unstrained sheet on a slab of the contact, relaxed in r²SCAN+rVV10 by our DFT code, with 0.1 eV of Gaussian smearing, from a structure that the learned potential PET-MAD had chosen and relaxed. The free sheet's HSE06 band edges, with spin–orbit shifts from r²SCAN in VASP, are placed by the electrostatic potential at the sheet's innermost atoms. The values are the cells' weighted mean.", "check_against_measurements": {"summary": "Against published spectra of 18 monolayers on clean conductors (such as those of Bruix et al.), hole barriers were 0.20 eV off (root mean square, and 0.64 at worst), and the change from one channel to another 0.13 eV off, while three monolayer transistors' electron barriers (Xing et al. and Liu et al.) were 0.16 to 0.63 eV under the calculated ones. The change from one contact to another is much less sure: in those spectra it was 0.23 eV off, no better than predicting no change (0.20), and in devices, mostly of thicker flakes that were calculated as one sheet, it was 0.34 eV off against 0.42, a gain that rests on one laboratory's series, with only 5 of 14 large calculated changes measured at half their size or more. One more measured contact gave no result, as its relaxation didn't settle. A later comparison, with one spectrum each of MoSSe, WSSe, PtTe₂, phosphorene, arsenene and PbI₂ (such as that of Sakano et al.), was worse: their hole barriers were 0.38 eV off (0.73 for phosphorene), and a change of channel 0.41 eV, against 0.73 for predicting none. Beyond those, only the dichalcogenides of Mo and W, PtSe₂, InSe and GaSe were compared. The other properties, the metallic compounds and most of the other contacts weren't.", "properties": {"electron barrier": {"bar": "missed, with an error of 0.23 eV in a change of contact in spectra, against 0.20 for predicting no change, though it met the bar in devices and, over all the spectra, for a change of channel", "least_change_taken_as_resolved": "0.45 eV"}, "hole barrier": {"bar": "missed, with an error of 0.23 eV in a change of contact in spectra, against 0.20 for predicting no change, though it met the bar in devices and, over all the spectra, for a change of channel", "least_change_taken_as_resolved": "0.45 eV"}}, "failed": {"a barrier's change between two contacts, against spectra": "an error in a change of 0.23 eV, against a bar of 0.40 and 0.20 for predicting no change, though it beat that against devices"}}, "limits": "This is an ideal, clean and static contact to an undoped sheet, unlike a metal that is evaporated straight onto one. The free sheet's edges are moved rigidly, which leaves out the contact's screening of the gap and the mixing of their states. Barriers read from transistors can be far lower. Only pure Fe, Co and Ni have spin, and no charge density wave is looked for. The sheet can shift one thin slab's work function by up to about 0.3 eV.", "definitions": "The electron barrier is the sheet's conduction edge less the Fermi level, and the hole barrier the Fermi level less its valence edge. The spacing is between the two facing planes of atoms. The work of separation parts the two without letting either relax.", "free_sheet": {"structure": "MoSi₂N₄ type (α₁)", "lattice_A": [2.892, 2.892], "ionisation_energy_eV": 5.548, "electron_affinity_eV": 2.854}, "values": {"electron_barrier_eV": 1.494, "hole_barrier_eV": 1.2, "work_function_of_slab_underside_eV": 4.665, "vacuum_level_change_on_adding_sheet_eV": -0.314, "rigid_work_of_separation_J_per_m2": 0.318, "spacing_between_outer_planes_A": 3.354}, "cells": [{"contact_thickness": "9 planes", "contact_strains": [0.0065, 0.0065], "area_A2": 50.7, "weight": 0.5, "values": {"electron_barrier_eV": 1.46, "hole_barrier_eV": 1.234, "work_function_of_slab_underside_eV": 4.631, "vacuum_level_change_on_adding_sheet_eV": -0.315, "rigid_work_of_separation_J_per_m2": 0.317, "spacing_between_outer_planes_A": 3.352}, "largest_force_eV_per_A": 0.007, "structure_from_learned_potential": {"cell_A": [[-1.446, 7.513, 0.0], [-5.784, -5.009, 0.0], [0.0, 0.0, 32.235]], "symbols": ["W", "N", "Si", "N", "N", "Si", "N", "W", "N", "Si", "N", "N", "Si", "N", "W", "N", "Si", "N", "N", "Si", "N", "W", "N", "Si", "N", "N", "Si", "N", "W", "N", "Si", "N", "N", "Si", "N", "W", "N", "Si", "N", "N", "Si", "N", "W", "N", "Si", "N", "N", "Si", "N", "Si", "Si", "Si", "Si", "Ni", "Ni", "Ni", "Ni", "Si", "Si", "Si", "Si", "Si", "Si", "Si", "Si", "Ni", "Ni", "Ni", "Ni", "Si", "Si", "Si", "Si", "Si", "Si", "Si", "Si", "Ni", "Ni", "Ni", "Ni", "Si", "Si", "Si", "Si"], "positions_A": [[-11.456, 0.071, 21.732], [-11.457, 1.741, 23.002], [-11.457, 1.739, 24.727], [-10.011, 0.905, 25.235], [-11.456, 1.742, 20.463], [-11.455, 1.741, 18.738], [-10.009, 0.908, 18.236], [-12.902, 2.576, 21.732], [-12.903, 4.246, 23.001], [-12.903, 4.244, 24.727], [-11.456, 3.41, 25.235], [-12.902, 4.246, 20.462], [-12.902, 4.246, 18.736], [-11.456, 3.41, 18.234], [-10.01, 2.577, 21.732], [-10.011, 4.246, 23.001], [-10.011, 4.244, 24.727], [-8.565, 3.41, 25.235], [-10.01, 4.245, 20.461], [-10.009, 4.246, 18.732], [-8.563, 3.411, 18.233], [-11.456, 5.081, 21.731], [-11.457, 6.75, 23.001], [-11.457, 6.748, 24.727], [-10.011, 5.914, 25.235], [-11.457, 6.751, 20.461], [-11.455, 6.75, 18.732], [-10.009, 5.915, 18.24], [-7.118, 2.576, 21.732], [-7.119, 4.246, 23.001], [-7.119, 4.244, 24.727], [-5.673, 3.41, 25.235], [-7.118, 4.246, 20.462], [-7.117, 4.244, 18.735], [-5.671, 3.41, 18.234], [-8.564, 5.081, 21.731], [-8.565, 6.75, 23.001], [-8.565, 6.748, 24.727], [-7.119, 5.914, 25.235], [-8.563, 6.751, 20.461], [-8.563, 6.75, 18.732], [-7.116, 5.914, 18.234], [-10.01, 7.585, 21.731], [-10.011, 9.255, 23.001], [-10.011, 9.253, 24.727], [-8.565, 8.418, 25.235], [-10.01, 9.255, 20.463], [-10.008, 9.256, 18.736], [-8.564, 8.42, 18.236], [-0.724, 3.764, 14.638], [-3.61, 1.259, 14.639], [0.002, 0.004, 14.619], [-2.89, -2.503, 14.639], [-2.169, -0.416, 13.891], [-5.062, -2.92, 13.893], [-2.892, 3.34, 13.886], [-5.782, 0.836, 13.889], [-1.447, 1.673, 13.189], [-4.338, -0.833, 13.194], [-2.17, 5.428, 13.189], [-5.061, 2.925, 13.189], [-5.784, 0.835, 11.594], [-2.892, 3.339, 11.594], [-5.061, -2.922, 11.594], [-2.169, -0.417, 11.594], [-1.446, 1.67, 10.832], [-4.338, -0.835, 10.832], [-2.169, 5.426, 10.832], [-5.061, 2.922, 10.832], [-0.723, 3.757, 10.053], [-3.615, 1.252, 10.053], [0.0, 0.0, 10.053], [-2.892, -2.504, 10.053], [-5.061, 2.922, 8.465], [-2.169, 5.426, 8.465], [-4.338, -0.835, 8.465], [-1.446, 1.67, 8.465], [-0.723, 3.757, 7.75], [-3.615, 1.252, 7.75], [0.0, 0.0, 7.75], [-2.892, -2.504, 7.75], [-5.784, 0.835, 7.0], [-2.892, 3.339, 7.0], [-5.061, -2.922, 7.0], [-2.169, -0.417, 7.0]]}, "structure_after_dft": {"cell_A": [[-1.446, 7.513, 0.0], [-5.784, -5.009, 0.0], [0.0, 0.0, 32.235]], "symbols": ["W", "N", "Si", "N", "N", "Si", "N", "W", "N", "Si", "N", "N", "Si", "N", "W", "N", "Si", "N", "N", "Si", "N", "W", "N", "Si", "N", "N", "Si", "N", "W", "N", "Si", "N", "N", "Si", "N", "W", "N", "Si", "N", "N", "Si", "N", "W", "N", "Si", "N", "N", "Si", "N", "Si", "Si", "Si", "Si", "Ni", "Ni", "Ni", "Ni", "Si", "Si", "Si", "Si", "Si", "Si", "Si", "Si", "Ni", "Ni", "Ni", "Ni", "Si", "Si", "Si", "Si", "Si", "Si", "Si", "Si", "Ni", "Ni", "Ni", "Ni", "Si", "Si", "Si", "Si"], "positions_A": [[-11.467, 0.061, 21.603], [-11.467, 1.73, 22.854], [-11.467, 1.73, 24.588], [-10.02, 0.896, 25.081], [-11.467, 1.731, 20.353], [-11.467, 1.73, 18.621], [-10.022, 0.896, 18.13], [-12.913, 2.566, 21.603], [-12.913, 4.235, 22.853], [-12.912, 4.235, 24.588], [-11.467, 3.4, 25.081], [-12.913, 4.234, 20.35], [-12.914, 4.234, 18.616], [-11.466, 3.399, 18.129], [-10.02, 2.565, 21.603], [-10.02, 4.235, 22.853], [-10.021, 4.235, 24.588], [-8.575, 3.4, 25.081], [-10.02, 4.234, 20.352], [-10.02, 4.236, 18.618], [-8.575, 3.402, 18.123], [-11.467, 5.07, 21.602], [-11.466, 6.739, 22.853], [-11.466, 6.739, 24.588], [-10.021, 5.904, 25.081], [-11.467, 6.739, 20.352], [-11.466, 6.738, 18.618], [-10.021, 5.904, 18.131], [-7.129, 2.565, 21.602], [-7.129, 4.235, 22.853], [-7.129, 4.235, 24.588], [-5.683, 3.4, 25.081], [-7.128, 4.235, 20.35], [-7.128, 4.234, 18.615], [-5.682, 3.398, 18.123], [-8.574, 5.07, 21.602], [-8.575, 6.739, 22.853], [-8.575, 6.739, 24.588], [-7.129, 5.904, 25.081], [-8.574, 6.74, 20.352], [-8.576, 6.74, 18.618], [-7.128, 5.905, 18.129], [-10.021, 7.574, 21.602], [-10.02, 9.244, 22.853], [-10.021, 9.244, 24.588], [-8.575, 8.409, 25.081], [-10.021, 9.244, 20.35], [-10.021, 9.245, 18.616], [-8.577, 8.408, 18.125], [-0.72, 3.759, 14.775], [-3.613, 1.251, 14.774], [0.001, 0.001, 14.779], [-2.892, -2.503, 14.775], [-2.167, -0.417, 14.071], [-5.06, -2.921, 14.072], [-2.891, 3.34, 14.074], [-5.781, 0.837, 14.071], [-1.444, 1.67, 13.38], [-4.336, -0.834, 13.381], [-2.167, 5.428, 13.38], [-5.06, 2.923, 13.38], [-5.784, 0.835, 11.794], [-2.892, 3.339, 11.794], [-5.061, -2.922, 11.794], [-2.169, -0.417, 11.794], [-1.446, 1.67, 11.021], [-4.338, -0.835, 11.021], [-2.169, 5.426, 11.021], [-5.061, 2.922, 11.021], [-0.723, 3.757, 10.25], [-3.615, 1.252, 10.25], [0.0, 0.0, 10.25], [-2.892, -2.504, 10.25], [-5.061, 2.922, 8.662], [-2.169, 5.426, 8.662], [-4.338, -0.835, 8.662], [-1.446, 1.67, 8.662], [-0.723, 3.757, 7.972], [-3.615, 1.252, 7.972], [0.0, 0.0, 7.972], [-2.892, -2.504, 7.972], [-5.784, 0.835, 7.266], [-2.892, 3.339, 7.266], [-5.061, -2.922, 7.266], [-2.169, -0.417, 7.266]]}}, {"contact_thickness": "12 planes", "contact_strains": [0.0065, 0.0065], "area_A2": 50.7, "weight": 0.5, "values": {"electron_barrier_eV": 1.527, "hole_barrier_eV": 1.167, "work_function_of_slab_underside_eV": 4.699, "vacuum_level_change_on_adding_sheet_eV": -0.313, "rigid_work_of_separation_J_per_m2": 0.32, "spacing_between_outer_planes_A": 3.356}, "largest_force_eV_per_A": 0.003, "structure_from_learned_potential": {"cell_A": [[-1.446, 7.513, 0.0], [-5.784, -5.009, 0.0], [0.0, 0.0, 35.316]], "symbols": ["W", "N", "Si", "N", "N", "Si", "N", "W", "N", "Si", "N", "N", "Si", "N", "W", "N", "Si", "N", "N", "Si", "N", "W", "N", "Si", "N", "N", "Si", "N", "W", "N", "Si", "N", "N", "Si", "N", "W", "N", "Si", "N", "N", "Si", "N", "W", "N", "Si", "N", "N", "Si", "N", "Si", "Si", "Si", "Si", "Ni", "Ni", "Ni", "Ni", "Si", "Si", "Si", "Si", "Si", "Si", "Si", "Si", "Ni", "Ni", "Ni", "Ni", "Si", "Si", "Si", "Si", "Si", "Si", "Si", "Si", "Ni", "Ni", "Ni", "Ni", "Si", "Si", "Si", "Si", "Si", "Si", "Si", "Si", "Ni", "Ni", "Ni", "Ni", "Si", "Si", "Si", "Si"], "positions_A": [[-11.45, 0.076, 24.812], [-11.45, 1.746, 26.082], [-11.451, 1.744, 27.807], [-10.004, 0.91, 28.316], [-11.45, 1.747, 23.544], [-11.448, 1.746, 21.818], [-10.002, 0.914, 21.315], [-12.896, 2.582, 24.812], [-12.896, 4.251, 26.082], [-12.896, 4.249, 27.807], [-11.45, 3.415, 28.316], [-12.896, 4.251, 23.542], [-12.895, 4.252, 21.816], [-11.45, 3.416, 21.314], [-10.004, 2.582, 24.812], [-10.004, 4.251, 26.081], [-10.005, 4.249, 27.807], [-8.558, 3.415, 28.316], [-10.003, 4.25, 23.541], [-10.002, 4.251, 21.811], [-8.556, 3.417, 21.313], [-11.449, 5.086, 24.811], [-11.45, 6.755, 26.081], [-11.451, 6.753, 27.807], [-10.004, 5.919, 28.315], [-11.45, 6.756, 23.541], [-11.448, 6.755, 21.811], [-10.002, 5.921, 21.319], [-7.112, 2.582, 24.812], [-7.113, 4.251, 26.082], [-7.113, 4.249, 27.807], [-5.666, 3.415, 28.316], [-7.112, 4.251, 23.542], [-7.11, 4.25, 21.815], [-5.665, 3.416, 21.313], [-8.558, 5.086, 24.811], [-8.559, 6.755, 26.081], [-8.559, 6.753, 27.807], [-7.112, 5.919, 28.316], [-8.557, 6.756, 23.541], [-8.557, 6.755, 21.811], [-7.109, 5.92, 21.314], [-10.004, 7.59, 24.811], [-10.005, 9.26, 26.082], [-10.005, 9.258, 27.807], [-8.558, 8.424, 28.316], [-10.004, 9.26, 23.542], [-10.001, 9.261, 21.816], [-8.557, 8.426, 21.315], [-0.725, 3.763, 17.722], [-3.611, 1.258, 17.723], [0.001, 0.003, 17.703], [-2.891, -2.504, 17.724], [-2.17, -0.417, 16.972], [-5.063, -2.921, 16.974], [-2.893, 3.34, 16.967], [-5.783, 0.836, 16.97], [-1.447, 1.672, 16.272], [-4.339, -0.834, 16.278], [-2.17, 5.428, 16.272], [-5.062, 2.924, 16.272], [-5.784, 0.835, 14.684], [-2.892, 3.339, 14.684], [-5.061, -2.922, 14.684], [-2.169, -0.417, 14.684], [-1.446, 1.67, 13.907], [-4.338, -0.835, 13.907], [-2.169, 5.426, 13.907], [-5.061, 2.922, 13.907], [-0.723, 3.757, 13.157], [-3.615, 1.252, 13.157], [0.0, 0.0, 13.157], [-2.892, -2.504, 13.157], [-5.061, 2.922, 11.584], [-2.169, 5.426, 11.584], [-4.338, -0.835, 11.584], [-1.446, 1.67, 11.584], [-0.723, 3.757, 10.839], [-3.615, 1.252, 10.839], [0.0, 0.0, 10.839], [-2.892, -2.504, 10.839], [-5.784, 0.835, 10.048], [-2.892, 3.339, 10.048], [-5.061, -2.922, 10.048], [-2.169, -0.417, 10.048], [-2.892, -2.504, 8.467], [0.0, 0.0, 8.467], [-3.615, 1.252, 8.467], [-6.507, -1.252, 8.467], [-5.784, 0.835, 7.755], [-2.892, 3.339, 7.755], [-5.061, -2.922, 7.755], [-2.169, -0.417, 7.755], [-5.061, 2.922, 7.0], [-2.169, 5.426, 7.0], [-4.338, -0.835, 7.0], [-1.446, 1.67, 7.0]]}, "structure_after_dft": {"cell_A": [[-1.446, 7.513, 0.0], [-5.784, -5.009, 0.0], [0.0, 0.0, 35.316]], "symbols": ["W", "N", "Si", "N", "N", "Si", "N", "W", "N", "Si", "N", "N", "Si", "N", "W", "N", "Si", "N", "N", "Si", "N", "W", "N", "Si", "N", "N", "Si", "N", "W", "N", "Si", "N", "N", "Si", "N", "W", "N", "Si", "N", "N", "Si", "N", "W", "N", "Si", "N", "N", "Si", "N", "Si", "Si", "Si", "Si", "Ni", "Ni", "Ni", "Ni", "Si", "Si", "Si", "Si", "Si", "Si", "Si", "Si", "Ni", "Ni", "Ni", "Ni", "Si", "Si", "Si", "Si", "Si", "Si", "Si", "Si", "Ni", "Ni", "Ni", "Ni", "Si", "Si", "Si", "Si", "Si", "Si", "Si", "Si", "Ni", "Ni", "Ni", "Ni", "Si", "Si", "Si", "Si"], "positions_A": [[-11.461, 0.065, 24.673], [-11.461, 1.735, 25.924], [-11.461, 1.735, 27.658], [-10.015, 0.9, 28.151], [-11.461, 1.735, 23.424], [-11.461, 1.734, 21.691], [-10.016, 0.9, 21.2], [-12.907, 2.57, 24.673], [-12.907, 4.239, 25.923], [-12.907, 4.239, 27.657], [-11.461, 3.404, 28.151], [-12.907, 4.239, 23.421], [-12.908, 4.238, 21.686], [-11.461, 3.403, 21.2], [-10.015, 2.569, 24.673], [-10.015, 4.239, 25.923], [-10.015, 4.239, 27.658], [-8.569, 3.404, 28.151], [-10.015, 4.238, 23.422], [-10.014, 4.24, 21.688], [-8.569, 3.406, 21.194], [-11.461, 5.074, 24.672], [-11.461, 6.743, 25.923], [-11.461, 6.744, 27.658], [-10.015, 5.909, 28.151], [-11.462, 6.743, 23.422], [-11.46, 6.742, 21.688], [-10.015, 5.909, 21.201], [-7.123, 2.569, 24.672], [-7.123, 4.239, 25.923], [-7.123, 4.239, 27.657], [-5.677, 3.404, 28.151], [-7.123, 4.239, 23.42], [-7.122, 4.238, 21.685], [-5.676, 3.403, 21.194], [-8.569, 5.074, 24.672], [-8.569, 6.744, 25.923], [-8.569, 6.744, 27.658], [-7.123, 5.909, 28.151], [-8.569, 6.744, 23.422], [-8.57, 6.744, 21.688], [-7.122, 5.91, 21.2], [-10.015, 7.578, 24.672], [-10.015, 9.248, 25.923], [-10.015, 9.248, 27.657], [-8.569, 8.413, 28.151], [-10.015, 9.248, 23.421], [-10.015, 9.249, 21.686], [-8.571, 8.412, 21.195], [-0.721, 3.758, 17.841], [-3.614, 1.251, 17.839], [0.0, 0.001, 17.845], [-2.894, -2.504, 17.841], [-2.168, -0.418, 17.131], [-5.061, -2.921, 17.131], [-2.892, 3.339, 17.134], [-5.782, 0.836, 17.131], [-1.445, 1.67, 16.436], [-4.337, -0.835, 16.437], [-2.168, 5.427, 16.437], [-5.061, 2.923, 16.436], [-5.784, 0.835, 14.851], [-2.892, 3.339, 14.851], [-5.061, -2.922, 14.851], [-2.169, -0.417, 14.851], [-1.446, 1.67, 14.078], [-4.338, -0.835, 14.078], [-2.169, 5.426, 14.078], [-5.061, 2.922, 14.078], [-0.723, 3.757, 13.303], [-3.615, 1.252, 13.303], [0.0, 0.0, 13.303], [-2.892, -2.504, 13.303], [-5.061, 2.922, 11.754], [-2.169, 5.426, 11.754], [-4.338, -0.835, 11.754], [-1.446, 1.67, 11.754], [-0.723, 3.757, 10.978], [-3.615, 1.252, 10.978], [0.0, 0.0, 10.978], [-2.892, -2.504, 10.978], [-5.784, 0.835, 10.208], [-2.892, 3.339, 10.208], [-5.061, -2.922, 10.208], [-2.169, -0.417, 10.208], [-2.892, -2.504, 8.621], [0.0, 0.0, 8.621], [-3.615, 1.252, 8.621], [-6.507, -1.252, 8.621], [-5.784, 0.835, 7.927], [-2.892, 3.339, 7.927], [-5.061, -2.922, 7.927], [-2.169, -0.417, 7.927], [-5.061, 2.922, 7.214], [-2.169, 5.426, 7.214], [-4.338, -0.835, 7.214], [-1.446, 1.67, 7.214]]}}], "run_times": ["starting structure from the learned potential PET-MAD, 2 runs (85 to 97 atoms): 52 to 74 s each on 16 vCPUs (AMD EPYC).", "r²SCAN+rVV10 relaxation in our DFT code (85 atoms): 399 s on 16 vCPUs (AMD EPYC).", "r²SCAN+rVV10 single point in our DFT code, 2 runs (85 to 97 atoms): 106 to 110 s each on 60 vCPUs (AMD EPYC).", "r²SCAN+rVV10 single points on the whole and its two parts in our DFT code (85 atoms): 122 s on 16 vCPUs (AMD EPYC).", "r²SCAN+rVV10 relaxation in our DFT code (97 atoms): 329 s on 60 vCPUs (AMD EPYC).", "r²SCAN+rVV10 single points on the whole and its two parts in our DFT code (97 atoms): 84 s on 60 vCPUs (AMD EPYC)."]}